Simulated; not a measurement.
{"formula": "Cs2HgSe2", "space_group": "Pbam", "property": "an insulator's gap by GW with its levels iterated, and r²SCAN's screening held", "method": {"name": "evGW₀, starting from the crystal as relaxed in r²SCAN+rVV10", "program": "VASP 6.6.1; our DFT code", "as_run": ["evGW₀, by VASP on top of our DFT code's G₀W₀, on the structure that r²SCAN+rVV10 relaxed in our DFT code, without spin–orbit coupling or phonons. The levels in G are iterated, while the orbitals and the screening stay r²SCAN's."], "by_quantity": ["band gap, least direct gap: evGW₀"], "in_general": "The quasiparticle levels are put back into the Green's function until they reproduce themselves, while the orbitals and the screening stay r²SCAN's. That suits s and p semiconductors, and fails where r²SCAN's bands are poor. Spin–orbit coupling and phonons are left out. On nine simple solids it missed measured gaps, with phonons' effect removed, by 0.1 eV on average and 0.4 at worst. Our DFT code calculates the first step and VASP the further cycles. Our own scripts extrapolate the first step in plane waves and k-points, add the cycles' change, and interpolate onto denser bands."}, "notes": ["evGW₀, by VASP on top of our DFT code's G₀W₀, on the structure that r²SCAN+rVV10 relaxed in our DFT code, without spin–orbit coupling or phonons. The levels in G are iterated, while the orbitals and the screening stay r²SCAN's."], "values": {"band_gap_by_evGW₀_in_eV": 3.99, "least_direct_gap_by_evGW₀_in_eV": 4.02}, "structure": {"cell": {"a": 8.221, "b": 10.265, "c": 4.734}, "sites": [["Cs", "4g", 0.1057, 0.3314, 0], ["Hg", "2b", 0, 0, 0.5], ["Se", "4h", 0.2282, 0.5933, 0.5]], "relaxed_in": "r²SCAN+rVV10", "starting_structure": "a measured one from the Crystallography Open Database"}, "notes_on_the_results": {"notes": ["Band gap by evGW₀: 3.99 eV, indirect, from the zone-boundary point k = (0.5, 0, 0) to Γ. The least direct gap is 4.02 eV, at Γ. Other k-points, in another valley or along a flat band, lie so near an edge in energy that whether the gap is direct is too close to tell. Taken at face value, the valence band is 0.02 eV lower at the zone-boundary point k = (0.5, 0.5, 0) than at the zone-boundary point k = (0.5, 0, 0). Here k is in the reciprocal axes of the conventional cell.", "Between the two edge states r²SCAN gives a gap of 2.32 eV, one step of GW from it gives 3.74 and evGW₀ gives 3.99.", "One step keeps only the share Z of the correction, 0.77 at the top and 0.81 at the bottom, and iterating the levels restores part of the rest.", "Convergence: the first step is our DFT code's, extrapolated in its k-mesh and basis, with a remainder that is fitted to higher cutoffs in small cells. What the cycles add to it is VASP's, on 4 k-points with the screening cut off at 100 eV. The numerical error is about ±0.08 eV, its largest part from the first step's extrapolations.", "Spin–orbit coupling narrows r²SCAN's gap by 0.09 eV, which isn't included."], "on_the_method": {"caveats": ["The numerical error is about ±0.08 eV, its largest part from the first step's extrapolations."], "uncertainty_of_the_calculation": {"band gap": "0.08 eV"}}}, "run_times": {"this_calculation": ["Our DFT code, G₀W₀@r²SCAN quasiparticle energies with their ground state, 4 runs (10 atoms): from 15 s (2 k-points, 977 bands, 100 eV screening cutoff) to 92 s (2 k-points, 1,993 bands, 165 eV screening cutoff) on 4 vCPUs (AMD EPYC), summing to 3.1 min.", "Our DFT code, G₀W₀@r²SCAN quasiparticle energies with their ground state (10 atoms, 16 k-points, 977 bands, 100 eV screening cutoff): 1.9 min on 16 vCPUs (Intel Xeon).", "Our DFT code, G₀W₀@r²SCAN quasiparticle energies with their ground state (10 atoms, 2 k-points, 3,873 bands, 260 eV screening cutoff): 74 s on 60 vCPUs (AMD EPYC).", "Our DFT code, r²SCAN+rVV10 single point with band energies, 2 runs (10 atoms, 45 k-points): 7 s (bands at 2 k-points) and 23 s (bands at 1 k-point) on 4 vCPUs.", "Our DFT code, r²SCAN single point, 2 runs (10 atoms): 19 s (45 k-points) and 20 s (96 k-points) on 4 vCPUs (AMD EPYC).", "Our DFT code, r²SCAN single point with band energies (10 atoms, 45 k-points, bands at 54 k-points): 10 s on 16 vCPUs (AMD EPYC).", "Our DFT code, r²SCAN single point with band energies, 3 runs (10 atoms, 45 k-points): from 7 s (bands at 1 k-point) to 19 s (bands at 7 k-points) on 4 vCPUs (AMD EPYC), summing to 42 s.", "Our DFT code, r²SCAN+SOC single point with band energies (10 atoms, 45 k-points, with a search for the band edges over many further k-points): 13 s on 16 vCPUs (AMD EPYC)."]}}